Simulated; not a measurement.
{"formula": "BaClF", "space_group": "P4/nmm", "property": "the thermal expansion, the Grüneisen parameter, and the volume and bulk modulus when warm", "method": {"name": "quasi-harmonic phonons, starting from the crystal as relaxed in r²SCAN", "program": "The DFT code; the learned potential PET-OMAD; the learned potential PET-MAD; the learned potential PET-OMat", "settings": {"functional": "r2SCAN", "axes": false}, "run_in": "r²SCAN", "by_quantity": ["bulk modulus: r²SCAN, Reuss's bound at 300 K", "Grüneisen parameter: r²SCAN, quasi-harmonic to first order, at 300 K", "heat capacity: r²SCAN, quasi-harmonic to first order, at constant pressure, with the electrons' part, if any, at 300 K", "linear thermal expansion: r²SCAN, quasi-harmonic to first order, at 300 K; a mean over directions"], "in_general": "Phonons at a few wavevectors are calculated with the crystal pulled and pushed, after relaxing it in the chosen functional. Grüneisen's relation gives the expansion, at the volume of 0 K. Further anharmonicity and magnetic disorder are left out. For 50 simple crystals at 300 K, PBEsol and r²SCAN were typically 5–10% off measurement, and one time in ten a quarter off (Adachi, 2009; Corruccini and Gniewek, 1961; others). The DFT code gives the forces and stresses. Our own scripts take the compliance and the phonons by finite differences, and sum over the modes. Learned potentials, on structures that they relaxed, usually guide the choice of wavevectors and swelling.", "caveats": ["Learned potentials only chose its wavevectors and screened its stability.", "Here the full approximation takes each frequency as a straight line in the strain. In our test on seven cubic crystals, a fifth to a third of its rise over the first-order value came from that simplification.", "This first-order formula was chosen here over the full quasi-harmonic one because it matched measured expansions better, and this crystal may have been among those compared."]}, "caution": "Some of these results are doubtful; see the notes after them.", "structure": {"origin_choice": 2, "cell": {"a": 4.405, "c": 7.242}, "sites": [["Ba", "2c", 0.25, 0.25, 0.2039], ["Cl", "2c", 0.25, 0.25, 0.6495], ["F", "2a", 0.75, 0.25, 0]], "relaxed_in": "r²SCAN", "starting_structure": "a measured one from the Crystallography Open Database"}, "values": {"mean_linear_thermal_expansion_at_300_K_by_r²SCAN_in_10⁻⁶/K": 21.1, "mean_linear_thermal_expansion_from_300_to_1000_K_by_r²SCAN_in_10⁻⁶/K": null, "mean_Grüneisen_parameter_at_300_K_by_r²SCAN": 1.72, "thermal_pressure_coefficient_at_300_K_by_r²SCAN_in_MPa/K": 2.87, "Reuss_bulk_modulus_at_300_K_by_r²SCAN_in_GPa": "42.6 (and 46.7 at 0 K without vibrations)", "heat_capacity_at_constant_pressure_at_300_K_by_r²SCAN_in_J/(K·mol_of_atoms)": 24.4, "volume_at_300_K_with_vibrations_by_r²SCAN_in_Å³_per_atom": "23.91 (and 23.42 without them)", "mean_linear_thermal_expansion_at_300_K_in_the_full_quasi-harmonic_approximation_by_r²SCAN_in_10⁻⁶/K": 24.2, "share_of_the_positive_part_of_the_expansion_at_300_K_that_modes_with_a_negative_Grüneisen_parameter_cancel_by_r²SCAN_in_%": 0}, "notes_on_the_results": {"notes": ["Thermal expansion, quasi-harmonic to first order, in the DFT code with r²SCAN. The phonons are frozen waves at one special wavevector, in a supercell of 24 atoms, with the crystal pulled and pushed by up to 0.8%. The wavevectors were chosen by the learned potentials PET-OMAD and PET-MAD, which give 24.4 and 20.6 × 10⁻⁶/K for the mean coefficient, on structures that the potentials relaxed and DFT didn't. In our tests such a set typically missed a denser one's mean coefficient by 1%, and one time in ten by 4%.", "At 300 K the mean linear coefficient is 21.1 × 10⁻⁶/K. The mean coefficient is 15.3 at 100 K, 19.9 at 200 K, 21.6 at 400 K, 21.8 at 500 K and 22.0 at 700 K. By 1000 K its mean length has changed by over 1.7%, beyond which this first-order theory isn't trusted. At face value, and if the crystal stays solid, it gives 22.1 at 1000 K, 22.1 at 1300 K and an average of 21.8 from 300 to 1000 K, which isn't counted as a result. The modes and the stiffness are kept as at 0 K, so a real crystal's coefficient usually rises further when hot.", "At 300 K the coefficient is the mean Grüneisen parameter, 1.72, times the heat capacity, 1.67 J/(K cm³), over three times the bulk modulus, 45.3 GPa by Reuss's bound, all at the volume that zero-point motion gives at 0 K. The first two multiply to the thermal pressure coefficient, by which the pressure rises at fixed volume: 2.87 MPa/K. The full quasi-harmonic approximation, which lets the crystal soften as it swells, gives 24.2 × 10⁻⁶/K, and in insulators tends to overshoot. Here the full approximation takes each frequency as a straight line in the strain. In our test on seven cubic crystals, a fifth to a third of its rise over the first-order value came from that simplification.", "The lowest third of the modes, at 87 cm⁻¹ on average and with 76% of their kinetic energy on Ba, have a Grüneisen parameter of 1.49, and add 6.3 × 10⁻⁶/K to the mean coefficient. For the middle third (136 cm⁻¹, 77% on Cl) those are 2.29 and 9.5, and for the highest (239 cm⁻¹, 93% on F) 1.37 and 5.3. In our test, a finer set of wavevectors typically moved such a parameter by under 0.1, but by up to 0.4, and a frequency by up to 6%. No mode at these wavevectors has a negative Grüneisen parameter.", "Zero-point motion changes the static crystal's volume by +0.71%, and warming to 300 K by a further +1.39%, which makes 23.91 Å³ per atom. That takes the bulk modulus from the static crystal's 46.7 GPa to 42.6. The heat capacity at 300 K is 23.7 J/(K·mol of atoms) at constant volume, and 24.4 at constant pressure.", "The calculated modes' frequencies follow, in cm⁻¹ at the volume of 0 K, with each one's Grüneisen parameter under an even pressure in brackets. At q = (1/4, 1/4, 0): 56 (1.15), 59 (0.54), 85 (2.02), 101 (1.39), 109 (0.81), 114 (3.08), 117 (2.83), 118 (1.85), 134 (1.98), 136 (2.96), 145 (2.28), 165 (1.82), 198 (1.74), 215 (1.45), 221 (1.51), 241 (1.26), 274 (1.15), 286 (1.04). Here q is in the reciprocal axes of the conventional cell.", "In DFT the crystal is stable at the wavevectors that were calculated, near the volume that zero-point motion gives it, and hasn't been tested elsewhere. It is stable throughout the zone in the learned potentials PET-OMAD, PET-MAD and PET-OMat, on structures that the potentials relaxed and DFT didn't. Left out are defects, melting and other changes of phase, and any anharmonicity beyond the modes' shift with strain."], "on_the_method": {"caveats": ["The wavevectors were chosen by the learned potentials PET-OMAD and PET-MAD, which give 24.4 and 20.6 × 10⁻⁶/K for the mean coefficient, on structures that the potentials relaxed and DFT didn't. In our tests such a set typically missed a denser one's mean coefficient by 1%, and one time in ten by 4%.", "For the middle third (136 cm⁻¹, 77% on Cl) those are 2.29 and 9.5, and for the highest (239 cm⁻¹, 93% on F) 1.37 and 5.3. In our test, a finer set of wavevectors typically moved such a parameter by under 0.1, but by up to 0.4, and a frequency by up to 6%."]}}, "run_times": {"this_calculation": ["The learned potential PET-OMAD, relaxation, and quasi-harmonic phonons in supercells (6-atom unit cell): 72 s on 4 vCPUs (AMD EPYC).", "The learned potential PET-MAD, relaxation, and quasi-harmonic phonons in supercells (6-atom unit cell): 90 s on 4 vCPUs (AMD EPYC).", "The learned potential PET-OMat, relaxation, and quasi-harmonic phonons in supercells (6-atom unit cell): 59 s on 4 vCPUs (AMD EPYC).", "r²SCAN single point, 18 runs: from 3 s (6 atoms, 150 k-points) to 87 s (24 atoms, 16 k-points) on 4 vCPUs, summing to 9.0 min.", "Together these used 51 vCPU-minutes."]}}